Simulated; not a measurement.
{"series": "The residual resistivity of Ir (fcc) with C between the sites", "what_changes": "their number", "about": "These values are gathered from the members' own records, and the series may have further members that aren't given here. A pair of members is compared in the methods that have both. The methods disagree on it if two put it in opposite orders, each by more than any stated margin, and it's otherwise too close to tell if one is within that margin. Signs are counted likewise. A percentage is null where the mean size is within the margin. Agreement between methods doesn't show that they're right.", "quantities": [{"quantity": "the residual resistivity, in µΩ·cm", "methods_and_checks": ["The Kubo–Greenwood formula on plane-wave DFT in VASP, with our own extrapolation from an added scattering rate η to none, in three random supercells of about 200 sites, with their atoms at rest after relaxations by a learned potential and then PBEsol. That potential alone chose the place between the sites. The cells' scatter leaves a value unsure by several per cent or more, in all the methods alike, so close members' order is unsure. We didn't calculate whether a crystal would hold so much disorder. We compared about 680 of our results with about 3 defects for each 100 sites, in PBEsol, with the dilute limit by another method and program, which they needn't match exactly. In hosts with ample carriers, about 530 defects with no spin gave a median of 0.99 times that limit, with four fifths between 0.78 and 1.22 times, and all between 0.3 and 2.5. Another 70 weak scatterers, whose limit is under 5 µΩ·cm, gave 0.8 to 2.3 times, and 34 that were run with spin 0.2 to 1.9. In semimetals and other hosts with few carriers, 46 gave 0.1 to 3.3 times. That leaves out the cases that we call unresolved and ten whose guests lay in another place, and no larger amount was compared. The functionals share these errors, so their spread is no bound on them. This method narrowly passed its lab check on crystals. r²SCAN (or PBEsol, for three with moments) was off by a factor of 1.32 on average, where our limit for passing is 1.35, against the measured residual resistivities of 21 crystals with 2 to 26% of vacancies or solutes. It gave 0.6 to 1.3 times the measured value, but 3.5 times for one nitride whose perfect crystal is unstable. It put in the right order all ten pairs that differ only in amount, and whose measured values differ by over 20%. None had interstitials or exchanged atoms, and none was of NiAl, TiN, Ru, Mo, Rh or Ir."], "members": [{"member": "2.9 for each 100 of all its sites", "note": "Spin–orbit coupling, which these values lack, raised the resistivity of a lone defect of their sort by 20% in our other runs.", "r²SCAN": 6.2, "PBEsol": 6.3, "LDA": 6.2}, {"member": "5.8 for each 100 of all its sites", "note": "Spin–orbit coupling, which these values lack, raised the resistivity of a lone defect of their sort by 20% in our other runs.", "r²SCAN": 11.8, "PBEsol": 11.9, "LDA": 11.9}, {"member": "12.0 for each 100 of all its sites", "note": "Spin–orbit coupling, which these values lack, raised the resistivity of a lone defect of their sort by 20% in our other runs.", "r²SCAN": 24.6, "PBEsol": 24.8, "LDA": 24.6}], "agreement": {"margin": 2.0, "all methods": {"on_each_member's_sign": {"agree": 3, "disagree": 0}, "on_each_pair's_order": {"agree": 3, "disagree": 0}}, "PBEsol against r²SCAN": {"on_each_member's_sign": {"agree": 3, "disagree": 0}, "on_each_pair's_order": {"agree": 3, "disagree": 0}, "mean_difference": 0.133, "mean_absolute_difference_as_percent_of_the_mean_size": 0.9, "mean_absolute_difference_in_changes_between_members_as_percent_of_their_mean_size": 0.5}, "LDA against r²SCAN": {"on_each_member's_sign": {"agree": 3, "disagree": 0}, "on_each_pair's_order": {"agree": 3, "disagree": 0}, "mean_difference": 0.0333, "mean_absolute_difference_as_percent_of_the_mean_size": 0.2, "mean_absolute_difference_in_changes_between_members_as_percent_of_their_mean_size": 0.5}}}]}